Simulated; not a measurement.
{"material": "amorphous Hf₀.₅La₀.₅O₁.₅N₀.₁₇ on 4H-SiC", "family": "amorphous insulators on GaN and silicon carbide", "design": {"channel": "4H-SiC", "host": "La", "guest": "Hf", "share": 0.5, "nitrogen": 0.1}, "what": "one cell of amorphous Hf₀.₅La₀.₅O₁.₅N₀.₁₇", "formula": "Hf18La18N6O54", "method": "Quenched from the melt with the learned potential PET-MAD, which also gave the vibrations, and relaxed with its cell in r²SCAN (our DFT code). The gap with vibrations is from one snapshot, so its difference from the gap at rest is noisy. A gap is at Γ. It passes over one filled level for every 20 anions, and up to as many empty ones that are spread over fewer than ten atoms. The optical permittivity is from r²SCAN in VASP.", "check_against_measurements": {"summary": "Barriers for holes were compared with 18 photoemission values from three groups, mostly of simple oxides on GaN. A change of insulator within one group's values was 0.63 eV off, against 1.03 eV for predicting no change, but among the metal oxides alone it was hardly better than predicting no change. Barriers for electrons failed the same check (1.6 eV off, no better than no change), and oxynitrides, the interface's own dipole and the other properties are unchecked.", "properties": {"barrier for holes": {"bar": "missed, with an error in a change of 0.63 eV, where 0.5 was allowed and predicting no change gives 1.03", "least_change_taken_as_resolved": "0.65 eV"}}, "failed": {"barrier for electrons": "an error in a change of 1.63 eV, against a bar of 0.50 and 1.60 for predicting no change"}}, "known_limit": "Against 12 measured cases on GaN and SiC, ten of this method's conduction edges were within about 0.8 eV, as often high as low. MgO's was about 3 eV too low, and that of an oxide of Al and Ti 1.5 eV too high. So a change in the barrier for electrons between insulators was no better than predicting none.", "caveats": ["By our own rule, a cell is partly crystallised if its cations' strongest Bragg peak is over half a perfect crystal's. Glassy ones have 0.15 to 0.4 of it, and some lie between.", "The hybrid's gaps of these glasses can miss those of real films by about 2 eV either way. Silica's is 9.9 eV against a measured 8.9 (Afanas'ev and Stesmans, 2000), and MgO's barriers on GaN are 2.3 eV for holes and 0.1 for electrons, against a measured 1.2 and 2.8 (Supardan and colleagues, 2019)."], "quench_ps": 13.8, "partly_crystallised": false, "density_g_cm3": 7.38, "optical_permittivity_zz": 4.322, "gap_ev": {"r2scan": 3.343, "hse06": 4.195, "dielectric_dependent_pbe0": 4.782, "dielectric_dependent_pbe0_with_vibrations": 4.793}, "cations": {"Hf": {"anions_around": 5.667, "median_bond_angstrom": 2.093}, "La": {"anions_around": 6.5, "median_bond_angstrom": 2.498}}, "largest_force_left_ev_angstrom": 0.023, "structure_from_learned_potential": {"lattice_angstrom": [[11.424, 0.0, 0.0], [0.0, 11.424, 0.0], [0.0, 0.0, 11.424]], "sites_fractional": [["La", 0.898, 0.5306, 0.1189], ["Hf", 0.6517, 0.6741, 0.9907], ["O", 0.633, 0.7196, 0.4596], ["Hf", 0.6535, 0.3247, 0.159], ["O", 0.7023, 0.5068, 0.0593], ["N", 0.611, 0.5656, 0.8513], ["O", 0.4066, 0.7402, 0.5245], ["Hf", 0.3452, 0.0801, 0.5649], ["O", 0.6373, 0.8812, 0.6368], ["La", 0.2495, 0.535, 0.6307], ["O", 0.5935, 0.95, 0.9783], ["O", 0.3568, 0.6937, 0.2749], ["Hf", 0.5192, 0.8817, 0.5006], ["O", 0.6035, 0.3055, 0.9856], ["O", 0.1659, 0.032, 0.5769], ["O", 0.2607, 0.6862, 0.8173], ["O", 0.7407, 0.011, 0.7909], ["O", 0.1645, 0.9523, 0.8064], ["O", 0.0488, 0.4056, 0.183], ["O", 0.5209, 0.0681, 0.4869], ["Hf", 0.6022, 0.0835, 0.3136], ["O", 0.1747, 0.1804, 0.163], ["La", 0.0275, 0.8133, 0.1772], ["O", 0.5753, 0.6411, 0.2424], ["La", 0.8018, 0.9482, 0.9859], ["O", 0.2856, 0.1872, 0.4342], ["La", 0.9653, 0.205, 0.1635], ["O", 0.1135, 0.6762, 0.5824], ["O", 0.0724, 0.9105, 0.3613], ["La", 0.408, 0.3446, 0.3681], ["Hf", 0.1332, 0.4779, 0.3195], ["La", 0.2152, 0.0523, 0.3046], ["La", 0.9202, 0.6052, 0.4853], ["La", 0.8024, 0.3065, 0.4318], ["N", 0.4771, 0.4923, 0.4835], ["O", 0.3654, 0.4895, 0.9857], ["O", 0.3227, 0.2099, 0.9548], ["La", 0.1124, 0.2612, 0.5423], ["O", 0.413, 0.4967, 0.7356], ["O", 0.7179, 0.7954, 0.8606], ["O", 0.7744, 0.08, 0.3571], ["Hf", 0.5684, 0.9339, 0.8006], ["Hf", 0.7156, 0.7469, 0.2879], ["La", 0.0046, 0.6334, 0.8225], ["N", 0.4807, 0.691, 0.0313], ["O", 0.9413, 0.8911, 0.808], ["O", 0.6289, 0.3458, 0.7372], ["Hf", 0.7073, 0.181, 0.7331], ["O", 0.2167, 0.9048, 0.1489], ["O", 0.6658, 0.1426, 0.1467], ["O", 0.9747, 0.9992, 0.0928], ["O", 0.8272, 0.6159, 0.2997], ["O", 0.7913, 0.1887, 0.5886], ["La", 0.6181, 0.5428, 0.6331], ["La", 0.4273, 0.3036, 0.8015], ["La", 0.2123, 0.3596, 0.0538], ["N", 0.8881, 0.4749, 0.8931], ["O", 0.7537, 0.7733, 0.11], ["O", 0.5106, 0.4151, 0.1939], ["O", 0.0938, 0.4301, 0.7375], ["O", 0.8541, 0.8541, 0.3251], ["Hf", 0.0394, 0.0059, 0.6974], ["La", 0.419, 0.8556, 0.149], ["Hf", 0.9166, 0.993, 0.4123], ["Hf", 0.9765, 0.3202, 0.8342], ["O", 0.4073, 0.9492, 0.678], ["O", 0.4756, 0.7779, 0.803], ["O", 0.995, 0.4117, 0.4329], ["O", 0.0168, 0.1738, 0.7186], ["O", 0.5405, 0.116, 0.7921], ["N", 0.2842, 0.4611, 0.2265], ["O", 0.0025, 0.682, 0.0189], ["O", 0.3581, 0.9416, 0.9432], ["O", 0.9122, 0.9395, 0.5814], ["O", 0.5836, 0.8957, 0.328], ["Hf", 0.4843, 0.64, 0.3975], ["Hf", 0.7113, 0.4203, 0.8933], ["Hf", 0.3118, 0.8557, 0.8024], ["La", 0.4973, 0.1212, 0.0212], ["O", 0.8543, 0.6845, 0.6722], ["O", 0.7744, 0.4752, 0.5339], ["O", 0.0847, 0.6443, 0.3208], ["O", 0.3451, 0.9398, 0.4372], ["N", 0.0462, 0.2487, 0.9727], ["O", 0.6087, 0.2628, 0.3326], ["Hf", 0.8045, 0.8451, 0.7055], ["Hf", 0.4199, 0.5544, 0.1489], ["O", 0.808, 0.2525, 0.8527], ["Hf", 0.4273, 0.6128, 0.8707], ["O", 0.4464, 0.0631, 0.2136], ["La", 0.2118, 0.7777, 0.4371], ["La", 0.1728, 0.0606, 0.989], ["O", 0.0098, 0.1455, 0.3815], ["O", 0.2225, 0.421, 0.4659], ["O", 0.8164, 0.3466, 0.2102], ["O", 0.3143, 0.2244, 0.6598]]}, "structure_after_r2scan": {"lattice_angstrom": [[11.392, 0.013, 0.708], [0.013, 11.379, 0.052], [0.708, 0.052, 11.607]], "sites_fractional": [["La", 0.9216, 0.5153, 0.0944], ["Hf", 0.6377, 0.6825, 0.0061], ["O", 0.67, 0.6866, 0.4208], ["Hf", 0.6535, 0.3813, 0.1868], ["O", 0.7052, 0.5233, 0.0725], ["N", 0.6073, 0.5676, 0.8714], ["O", 0.4326, 0.7604, 0.491], ["Hf", 0.313, 0.0713, 0.5304], ["O", 0.6303, 0.8991, 0.6462], ["La", 0.2787, 0.5277, 0.6442], ["O", 0.5593, 0.9425, 0.9997], ["O", 0.3505, 0.6775, 0.2929], ["Hf", 0.5284, 0.902, 0.5139], ["O", 0.6134, 0.3202, 0.0392], ["O", 0.1337, 0.0351, 0.5784], ["O", 0.2544, 0.6615, 0.8402], ["O", 0.8236, 0.0178, 0.7798], ["O", 0.1436, 0.9213, 0.8016], ["O", 0.0631, 0.4468, 0.2031], ["O", 0.4954, 0.0725, 0.4695], ["Hf", 0.6142, 0.0815, 0.3005], ["O", 0.1426, 0.1622, 0.1257], ["La", 0.0272, 0.8155, 0.1626], ["O", 0.5802, 0.7026, 0.2094], ["La", 0.7939, 0.9546, 0.9834], ["O", 0.2504, 0.1926, 0.4214], ["La", 0.9351, 0.182, 0.1372], ["O", 0.1939, 0.7283, 0.6402], ["O", 0.062, 0.9031, 0.3526], ["La", 0.4018, 0.3421, 0.4003], ["Hf", 0.1351, 0.4724, 0.3469], ["La", 0.1867, 0.066, 0.2869], ["La", 0.8756, 0.5981, 0.4516], ["La", 0.8132, 0.2839, 0.4304], ["N", 0.4629, 0.5083, 0.5109], ["O", 0.3555, 0.4905, 0.0159], ["O", 0.3449, 0.2018, 0.9459], ["La", 0.093, 0.2688, 0.5758], ["O", 0.4173, 0.469, 0.7648], ["O", 0.6863, 0.809, 0.8582], ["O", 0.7474, 0.082, 0.4092], ["Hf", 0.5358, 0.9095, 0.8279], ["Hf", 0.7288, 0.7697, 0.2614], ["La", 0.0299, 0.6517, 0.8235], ["N", 0.4589, 0.6973, 0.0345], ["O", 0.9352, 0.8247, 0.7828], ["O", 0.6466, 0.3362, 0.7584], ["Hf", 0.749, 0.1774, 0.7496], ["O", 0.2276, 0.9154, 0.1298], ["O", 0.7153, 0.0911, 0.1427], ["O", 0.9807, 0.9874, 0.0478], ["O", 0.868, 0.6582, 0.2564], ["O", 0.8614, 0.2138, 0.6121], ["La", 0.614, 0.5384, 0.6489], ["La", 0.4374, 0.2618, 0.768], ["La", 0.2111, 0.3507, 0.0707], ["N", 0.88, 0.4865, 0.8761], ["O", 0.769, 0.7817, 0.0804], ["O", 0.5242, 0.4862, 0.2629], ["O", 0.1038, 0.4124, 0.7324], ["O", 0.8493, 0.898, 0.2809], ["Hf", 0.015, 0.9928, 0.7156], ["La", 0.4258, 0.8615, 0.1762], ["Hf", 0.9045, 0.9888, 0.4095], ["Hf", 0.9775, 0.3302, 0.8488], ["O", 0.3756, 0.9361, 0.6287], ["O", 0.4618, 0.7519, 0.7677], ["O", 0.9917, 0.3966, 0.4434], ["O", 0.0332, 0.1571, 0.7743], ["O", 0.5819, 0.0939, 0.8042], ["N", 0.2945, 0.4247, 0.247], ["O", 0.0278, 0.6793, 0.0139], ["O", 0.3619, 0.9353, 0.8716], ["O", 0.9054, 0.926, 0.5743], ["O", 0.5992, 0.9013, 0.3364], ["Hf", 0.507, 0.6337, 0.3907], ["Hf", 0.709, 0.4276, 0.9052], ["Hf", 0.291, 0.8197, 0.7536], ["La", 0.5185, 0.1402, 0.0302], ["O", 0.796, 0.6761, 0.6315], ["O", 0.7426, 0.4545, 0.5077], ["O", 0.0873, 0.6358, 0.3835], ["O", 0.3125, 0.951, 0.3918], ["N", 0.0206, 0.3258, 0.004], ["O", 0.599, 0.2625, 0.3147], ["Hf", 0.7911, 0.8333, 0.6963], ["Hf", 0.3998, 0.5556, 0.169], ["O", 0.8095, 0.2469, 0.8838], ["Hf", 0.4182, 0.6048, 0.8896], ["O", 0.4643, 0.073, 0.2114], ["La", 0.208, 0.7851, 0.446], ["La", 0.1938, 0.0363, 0.9639], ["O", 0.9799, 0.1376, 0.3467], ["O", 0.2169, 0.4249, 0.4922], ["O", 0.8163, 0.3547, 0.2187], ["O", 0.3253, 0.2196, 0.6269]]}, "run_times": ["r²SCAN and HSE06 on the channel's crystal in our DFT code (8 atoms): 8 s on 16 vCPUs (Intel Xeon).", "melt, quench and vibrations of the glass with PET-MAD, 6 runs (96 atoms): 1,494 to 1,946 s each on 4 vCPUs (AMD EPYC).", "r²SCAN relaxation of the glass in our DFT code, 6 runs (96 atoms): 214 to 1,687 s each on 16 vCPUs (Intel Xeon).", "levels of the glass in our DFT code, once with HSE06 and twice with dielectric-dependent PBE0, 6 runs (96 atoms): 735 to 1,010 s each on 16 vCPUs (Intel Xeon).", "melt and quench of the insulator on the channel with PET-MAD, 10 runs (270 atoms): 525 to 1,299 s each on 16 vCPUs (AMD EPYC, Intel Xeon).", "r²SCAN relaxation of the stack in our DFT code, 10 runs (366 atoms): 244 to 863 s each on 16 vCPUs (Intel Xeon)."]}